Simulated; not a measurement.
{"formula": "YNb2O6", "space_group": "C2/m", "property": "magnetic moments under pressure", "method": {"name": "r²SCAN, from cells of slightly less and more volume with the shape and atoms relaxed, at 0 K", "program": "dft", "known_error": "In our tests of r²SCAN on three strongly magnetic metals, the net moment's fall with pressure was within 12% of the measured one in two of them, but three times too small in YFe₂, and in 29 crystals whose d ln m/d ln V was 1 or more, another meta-GGA found no magnetic order in half, and typically differed by a factor of two in the rest."}, "notes": ["The remaining notes are on the crystal's structure and ground state.", "Without a U, r²SCAN can turn an insulating oxide or halide with moments into a metal.", "r²SCAN can give a metal moments that are too large, or that the real one lacks, and can choose the wrong order."], "structure": {"cell": {"a": 10.153, "b": 3.832, "c": 7.079, "beta": 117.36}, "sites": [["Y", "2a", 0, 0, 0], ["Nb", "4i", 0.1795, 0, 0.6255], ["O", "4i", 0.022, 0, 0.6945], ["O", "4i", 0.2826, 0, 0.4106], ["O", "4i", 0.3519, 0, 0.8945]], "relaxed_in": "r²SCAN", "starting_structure": "a calculated one from the Alexandria database"}, "values": {"log_moment_slope_with_log_volume": 0.16, "hydrostatic_bulk_modulus_GPa": 132}, "ground_state": {"method": "r²SCAN", "program": "dft", "energy_above_hull_meV_per_atom": 98, "magnetic_order": "antiferromagnetic"}, "notes_on_the_results": {"notes": ["With 2% less and more volume (steps of 0.02 in ln V), and the shape and atoms relaxed, in the same magnetic order, the pressure changes by +2.71 and −2.57 GPa, which is a bulk modulus of 132 GPa. Each 1% of volume changes a by 0.27%, b by 0.22% and c by 0.44%, and the angles too.", "The integral of the spin density's size, which is 0.12 μB per atom, changes by −0.29% when squeezed and by +0.34% when stretched, so d ln m/d ln V is 0.16."]}, "run_times": {"this_property": ["r²SCAN relaxation in a fixed cell, 7 runs (18 atoms, 400 k-points, spin-polarised): from 54 s (4 steps) to 1.8 min (6 steps) on 16 vCPUs (AMD EPYC), summing to 9.7 min."]}}